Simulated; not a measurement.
{"formula": "C16H13N3O5", "space_group": "P2_1", "property": "band gap", "method": {"name": "HSE06, without phonons or spin–orbit coupling, but for the values that name the coupling", "program": "dft", "known_error": ""}, "notes": ["Coordinates of k are in the reciprocal axes of the conventional cell."], "structure": {"cell": {"a": 7.067, "b": 9.24, "c": 10.777, "beta": 91.15}, "sites": [["C", "2a", 0.0401, 0, 0.363], ["C", "2a", 0.0561, 0.6272, 0.6995], ["C", "2a", 0.0732, 0.6381, 0.8286], ["C", "2a", 0.1311, 0.7385, 0.628], ["C", "2a", 0.1627, 0.756, 0.8845], ["C", "2a", 0.2214, 0.8566, 0.6835], ["C", "2a", 0.2329, 0.9575, 0.3124], ["C", "2a", 0.2377, 0.8659, 0.8119], ["C", "2a", 0.2375, 0.4294, 0.191], ["C", "2a", 0.2646, 0.4109, 0.0644], ["C", "2a", 0.2872, 0.3223, 0.274], ["C", "2a", 0.34, 0.2836, 0.0247], ["C", "2a", 0.3815, 0.1631, 0.1064], ["C", "2a", 0.3904, 0.0733, 0.3222], ["C", "2a", 0.4155, 0.1272, 0.4477], ["C", "2a", 0.4269, 0.1691, 0.5533], ["H", "2a", 0.0127, 0.5539, 0.8859], ["H", "2a", 0.0509, 0.4044, 0.6474], ["H", "2a", 0.0526, 0.022, 0.4624], ["H", "2a", 0.1184, 0.7318, 0.5277], ["H", "2a", 0.1741, 0.7621, 0.9849], ["H", "2a", 0.2214, 0.9228, 0.2159], ["H", "2a", 0.2343, 0.497, -0.0005], ["H", "2a", 0.2721, 0.3362, 0.373], ["H", "2a", 0.2854, 0.8637, 0.3645], ["H", "2a", 0.2785, 0.9414, 0.6258], ["H", "2a", 0.3081, 0.9572, 0.856], ["H", "2a", 0.438, 0.203, 0.6481], ["H", "2a", 0.4779, 0.5245, 0.7096], ["O", "2a", 0.0749, 0.6405, 0.1605], ["O", "2a", 0.1553, 0.581, 0.3492], ["O", "2a", 0.283, 0.3424, 0.8208], ["O", "2a", 0.4301, 0.0417, 0.0769], ["O", "2a", 0.4931, 0.6889, 0.1375], ["N", "2a", 0.151, 0.5596, 0.2367], ["N", "2a", 0.353, 0.1959, 0.234], ["N", "2a", 0.3783, 0.2699, 0.8939]], "relaxed_in": "r²SCAN+rVV10", "starting_structure": "a measured one from the Crystallography Open Database"}, "values": {"band_gap_eV": 3.07, "gap_type": "direct", "valence_top_at": "zone-boundary point k = (0.5, 0, 0)", "conduction_bottom_at": "zone-boundary point k = (0.5, 0, 0)", "least_direct_gap_eV": 3.07, "band_gap_with_spin_orbit_eV": 3.07}, "ground_state": {"method": "r²SCAN+rVV10", "program": "dft", "energy_above_hull_meV_per_atom": 459, "band_gap_eV": 2.26, "magnetic_order": "none"}, "notes_on_the_results": {"notes": ["Spin–orbit coupling doesn't change the gap in r²SCAN on this structure, and so is taken not to change HSE06's.", "The remaining notes are on the crystal's structure and ground state.", "Its volume ends 5% smaller than in the measured structure from which it began. The calculation leaves out thermal and zero-point expansion."]}, "run_times": {"this_property": ["HSE06 single point with band energies (74 atoms, 16 k-points, bands at 4 k-points): 61 s on 32 vCPUs (AMD EPYC).", "r²SCAN single point, 2 runs (74 atoms): 12 s (16 k-points) and 23 s (60 k-points) on 16 vCPUs (AMD EPYC).", "r²SCAN single point with band energies, 2 runs (74 atoms, 16 k-points): 27 s (bands at 25 k-points) and 32 s (bands at 48 k-points) on 16 vCPUs (AMD EPYC).", "r²SCAN+SOC single point with band energies (74 atoms, 16 k-points, with a search for the band edges over many further k-points): 3.9 min on 16 vCPUs (Intel Xeon).", "Together these used 2.0 vCPU-hours.", "Of these, the runs added for a study of the band edges with spin–orbit coupling (methods run: r²SCAN, r²SCAN+SOC) used 87 vCPU-minutes.", "A calculation may also rest on runs that weren't added for it."]}}